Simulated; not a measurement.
{"formula": "TaTe3", "space_group": "P2_1/m", "property": "Bader charges", "method": {"name": "r²SCAN+rVV10, with Bader's analysis of the density", "program": "our DFT code", "known_error": "In our tests on over 100 crystals, our DFT code's and VASP's mean charges of an element differed by 0.01 e in the median, and by about 0.3 e at most, in perchlorates, where our DFT code's match a calculation with all the electrons."}, "notes": ["Sites are numbered by element in the order of the structure's list, and are given only where an element's atoms differ by 0.05 e or more.", "A Bader charge is not an oxidation state: in a salt it's usually smaller, and in an alloy it also counts how the atoms share the space.", "Our own script averages the atoms' charges, and gives any maximum of the density on a bond between two like atoms of a non-metal or metalloid to those atoms.", "Electrons between the atoms, as in an electride, count as an atom's unless the density has a maximum there.", "The values leave out spin–orbit coupling."], "values": {"mean_charges_e": {"Ta": 1.38, "Te": -0.46}, "charges_of_unlike_sites_e": {"Te1": -0.42, "Te2": -0.57, "Te3": -0.4}, "mean_basin_volumes_Å3": {"Ta": 15.6, "Te": 32.5}}, "structure": {"cell": {"a": 6.263, "b": 3.667, "c": 10.104, "beta": 102.95}, "sites": [["Ta", "2e", 0.2432, 0.25, 0.1802], ["Te", "2e", 0.4477, 0.25, 0.6766], ["Te", "2e", 0.7802, 0.25, 0.0369], ["Te", "2e", 0.9321, 0.25, 0.6611]], "relaxed_in": "r²SCAN+rVV10", "starting_structure": "a calculated one from the Alexandria database"}, "ground_state": {"method": "r²SCAN+rVV10", "program": "our DFT code", "energy_above_hull_meV_per_atom": 58, "magnetic_order": "none"}, "notes_on_the_results": {"notes": ["The remaining notes are on the crystal's structure and ground state.", "Another structure of this formula, one built by analogy with a form of TaSe₃, in space group P2_1/m too but with its atoms arranged differently, lies 56 meV per atom below the crystal."]}, "run_times": {"this_property": ["Our DFT code, r²SCAN+rVV10 single point with Bader charges (8 atoms, 392 k-points): 15 s on 16 vCPUs (AMD EPYC)."]}}